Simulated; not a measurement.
{"property": "formation energy and charge levels of a defect in a 2D semiconductor or insulator", "host": "monolayer MoS₂ (2H)", "formula": "MoS2", "defect": "an adatom of Sr", "symbol": "Sr_ad", "series": ["Adatoms on monolayer MoS₂, with what is put in changing", "Monolayers with Sr as an adatom, with the host changing"], "method": "Plane-wave PAW DFT in our DFT code, on a free-standing monolayer that repeats only in its plane, with no symmetry and no vibrations. r²SCAN+rVV10 made 98 rough relaxations in a cell of 48 sites at one k-point, from different sites, remade bonds, random moves and net spins, and from the lowest neutral shapes among 120 relaxations in a learned potential. The search had no starts from the learned potential PET-MAD. In 3,051 other cases its starts gave a neutral form over 0.1 eV (4% of a typical gap) below the other first starts' in 1.0%, and such a form of another defect in 2.4%. That test covered only neutral states. r²SCAN+rVV10 relaxed the lowest few at each charge in the main cell of 108 sites at Γ, and HSE06, which has no dispersion here, relaxed the lowest few of those, and each charge's shape at the next. r²SCAN+rVV10 also tried HSE06's lowest. rev-vdW-DF2 relaxed only r²SCAN+rVV10's lowest, or failing that HSE06's. Each of these three functionals has its own lattice, which is held. Forces were brought under 0.025 eV/Å. The charges from −2 to +2 were tried. The screened hybrid is a single point on HSE06's structure. It is r²SCAN with a share of exact exchange that follows the sheet's calculated screening, from 6% at short range to 100% at long range. Spin–orbit coupling is only in the values that name it, which are single points with any moment along the normal. Each listed charge's lowest state in the main cell was tested by our DFT code's search for lower electronic states. A charged cell is corrected to a lone defect by our own form of the dielectric-slab correction (after Komsa and others, Phys. Rev. X 4, 031044), with r²SCAN+rVV10's static polarisabilities and the far atoms' potentials.", "lab_check_and_known_error": "This kind missed its lab check for levels, sites and ionisation energies, and passed it for the type of doping. The levels were measured by tunnelling in Mo and W dichalcogenides on substrates, while these sheets are free, and are themselves uncertain by 0.1 to 0.35 eV. With spin–orbit shifts added, HSE06's one-electron levels missed 21 measured depths by 0.30 eV on average (14% of the gap, against a mark of 10%), mostly by being shallower, and ordered 87% of clearly different pairs rightly. Its charge transition levels missed 12 by 0.29 eV (15%), the screened hybrid's by 0.27 (14%), and both ordered only 55% rightly. HSE06 had the measured type of doping in 24 of 26 cases, and the site, shape or spin in 10 of 14, some of them measured on thicker crystals, and two hosts' ionisation energies missed by 3% on average. Before doubtful measurements were set aside those were 25 of 29, 10 of 15 and, for three hosts, 6%. No formation energy was checked against a measurement. In r²SCAN+rVV10, and mostly in Mo and W dichalcogenides, a cell about twice as large moved formation energies and levels by 0.02 eV on average (under 1% of the mean energy or gap), though a shallow carrier's can move by 0.2. In that functional VASP repeated 49 formation energies to 0.02 eV on average (0.7% of their mean size), and 99 levels to under 0.01 eV (0.3% of the gap). In 59 cases from across this kind, a search with three times the starts found an HSE06 state that was over 0.1 eV lower (4% of a typical gap) at 10 of 195 charges, by up to 0.85 eV, though at none in a Mo or W dichalcogenide.", "definitions": "A defect counts as named while its guests stay near their sites and no other atom leaves its own by most of a bond. Other defects of the same atoms, such as swaps, weren't searched in full. Charge transition levels are thermodynamic, between the lowest shapes and spins found at each charge, and include the weakly screened energy of charging a sheet in vacuum. Of the band gaps, only the screened hybrid's and G₀W₀'s have that energy too, so a level just beyond another method's edge (a negative depth) can be inside a free sheet's gap. The screened hybrid's depths can be a few tenths of an eV too large, as its gap is mostly wider than G₀W₀'s and lacks spin–orbit coupling. A substrate or a dielectric would narrow the gap, and make donors and acceptors shallower. A carrier spreads over the cell if its mean weight on the outer half of the atoms is over 60% of that on all. A charge that is only such a carrier isn't counted, and a method that doesn't hold a charge has no value for its levels. A defect that is positive at mid-gap acts as a donor, and one that is negative as an acceptor, while a neutral one may still be a deep trap. There two charges are given where a level lies within 0.1 eV, and a neutral defect's spread carrier counts as given up. The screening length is 2π times the in-plane polarisability. One-electron levels are Kohn–Sham eigenvalues above that method's valence band, aligned by the far atoms with no charge correction. They're among the ten bands on either side of the last filled one, less those that spread over the cell. Without spin or spin–orbit coupling each holds two electrons. HSE06's solid reservoirs have r²SCAN+rVV10's cells, which are scaled to its own minimum unless they hold layers, chains or molecules. In a limit that is rich in one of the host's elements, the monolayer sets the other's, and no further compound is considered. A method in which the monolayer is unstable against its elements has no such limits. Heights count from the bent sheet, and nearest atoms are in Å from the defect's middle, with z along the normal. Moments are Hirshfeld's. A small v is a vacancy.", "notes": ["At the charge -1, r²SCAN+rVV10 didn't hold a further electron at the defect.", "At the charge -2, r²SCAN+rVV10 didn't hold a further electron at the defect."], "host_values": {"lattice_constants_Å": {"HSE06": [3.15], "r²SCAN+rVV10": [3.172], "rev-vdW-DF2": [3.17]}, "bonds_in_HSE06_Å": {"Mo–S": [2.39]}, "band_gap_eV": {"HSE06": 2.22, "screened hybrid": 2.75, "r²SCAN+rVV10": 1.77, "rev-vdW-DF2": 1.73, "r²SCAN+rVV10 with spin–orbit coupling": 1.73, "G₀W₀ from r²SCAN, on HSE06's structure": 2.49}, "valence_band_from_the_vacuum_eV": {"HSE06": -6.38, "screened hybrid": -6.66, "r²SCAN+rVV10": -6.16, "rev-vdW-DF2": -6.16, "r²SCAN+rVV10 with spin–orbit coupling": -6.12}, "static_screening_length_in_r²SCAN+rVV10_Å": 42.2, "formation_energy_eV_per_formula_unit": {"HSE06": -2.92, "r²SCAN+rVV10": -2.78, "rev-vdW-DF2": -2.68}}, "formation_energy_when_neutral_eV": {"caution": "Some of these results are doubtful; see the notes after them.", "from fcc Sr": {"HSE06": 0.37, "r²SCAN+rVV10": -0.01, "rev-vdW-DF2": 0.09}, "notes_on_the_results": {"caution": ["The defect overlaps its images, so this value depends on the cell's size. In r²SCAN+rVV10 it moves by +0.24 eV from Γ to the zone's boundary. In r²SCAN+rVV10 and rev-vdW-DF2 a carrier spreads over the cell, unlike in HSE06."]}}, "energy_released_as_the_free_neutral_atom_joins_the_sheet_eV": {"HSE06": 1.2, "r²SCAN+rVV10": 1.94, "rev-vdW-DF2": 1.49}, "charge_with_the_Fermi_level_at_mid_gap": {"HSE06": "+1", "screened hybrid": "+1", "r²SCAN+rVV10": "+1", "rev-vdW-DF2": "+1"}, "charges_stable_within_the_gap": {"HSE06": [2, 1, 0], "screened hybrid": [2, 1, 0]}, "charge_transition_levels": [{"transition": "(+2/+1)", "from_the_vacuum_eV": {"HSE06": -5.48, "screened hybrid": -5.44, "r²SCAN+rVV10": -5.55, "rev-vdW-DF2": -5.79, "r²SCAN+rVV10 with spin–orbit coupling": -5.55}, "above_the_valence_band_eV": {"HSE06": 0.9, "screened hybrid": 1.21, "r²SCAN+rVV10": 0.61, "rev-vdW-DF2": 0.37, "r²SCAN+rVV10 with spin–orbit coupling": 0.57}, "below_the_conduction_band_eV": {"HSE06": 1.32, "screened hybrid": 1.54, "r²SCAN+rVV10": 1.16, "rev-vdW-DF2": 1.35, "r²SCAN+rVV10 with spin–orbit coupling": 1.16}}, {"transition": "(+1/0)", "caution": "Some of these results are doubtful; see the notes after them.", "from_the_vacuum_eV": {"HSE06": -4.66, "screened hybrid": -4.7, "r²SCAN+rVV10": -4.8, "rev-vdW-DF2": -4.83, "r²SCAN+rVV10 with spin–orbit coupling": -4.8}, "above_the_valence_band_eV": {"HSE06": 1.72, "screened hybrid": 1.96, "r²SCAN+rVV10": 1.36, "rev-vdW-DF2": 1.33, "r²SCAN+rVV10 with spin–orbit coupling": 1.32}, "below_the_conduction_band_eV": {"HSE06": 0.5, "screened hybrid": 0.79, "r²SCAN+rVV10": 0.41, "rev-vdW-DF2": 0.4, "r²SCAN+rVV10 with spin–orbit coupling": 0.41}, "notes_on_the_results": {"caution": ["The defect overlaps its images, so this value depends on the cell's size. In r²SCAN+rVV10 it moves by +0.16 eV from Γ to the zone's boundary. In r²SCAN+rVV10, rev-vdW-DF2 and r²SCAN+rVV10 with spin–orbit coupling a carrier spreads over the cell, unlike in HSE06."]}}], "agreement_of_the_methods": "HSE06, r²SCAN+rVV10 and rev-vdW-DF2 disagree on the sign of the formation energy from the elements, and span 0.38 eV, or 103% of the largest. HSE06, screened hybrid, r²SCAN+rVV10 and rev-vdW-DF2 agree on its charge at mid-gap. From the vacuum, the 4 functionals' (+2/+1) levels span 0.35 eV, or 16% of HSE06's gap. From the vacuum, the 4 functionals' (+1/0) levels span 0.17 eV, or 8% of HSE06's gap.", "states": [{"charge": 2, "method": "HSE06", "net_spin_μB": 0, "structure": "One Sr lies 2.17 Å beyond the sheet's outer plane of atoms, in line with a site of Mo along the normal, with 3 S at 2.85 Å and 1 Mo at 3.68 Å.", "Bader_charges_e": ["Sr +1.67"], "one_electron_levels_in_the_gap_eV": {"HSE06": ["2.10: empty, 78% on Mo, 20% on S"], "r²SCAN+rVV10 with spin–orbit coupling": ["1.60 (×2): empty"]}, "charge_correction_eV": 4.08, "nearest_atoms": ["Sr 0.00 0.00 3.77", "S 1.62 -0.93 1.61", "S -1.62 -0.93 1.61", "S 0.00 1.87 1.61", "Mo 0.00 0.00 0.08"], "next_states_found": [{"higher_by_eV": {"HSE06": 0.07}, "net_spin_μB": 0, "structure": "One Sr lies 2.15 Å beyond the sheet's outer plane of atoms, in a hollow, with 3 S at 2.84 Å and 3 Mo at 4.11 Å."}]}, {"charge": 1, "method": "HSE06", "net_spin_μB": 1, "structure": "One Sr lies 2.10 Å beyond the sheet's outer plane of atoms, in line with a site of Mo along the normal, with 3 S at 2.82 Å and 1 Mo at 3.62 Å.", "largest_moments_μB": ["Mo 0.41", "Sr 0.05"], "Bader_charges_e": ["Sr +1.59"], "one_electron_levels_in_the_gap_eV": {"HSE06": ["1.76: up, filled, 71% on Mo, 24% on S, 5% on Sr"], "r²SCAN+rVV10 with spin–orbit coupling": ["1.54: filled"]}, "charge_correction_eV": 1.25, "nearest_atoms": ["Sr 0.00 0.00 3.68", "S 1.63 -0.93 1.58", "S -1.63 -0.93 1.58", "S 0.00 1.89 1.59", "Mo 0.00 0.01 0.07"], "next_states_found": [{"higher_by_eV": {"HSE06": 0.01}, "net_spin_μB": 1, "structure": "One Sr lies 2.04 Å beyond the sheet's outer plane of atoms, in a hollow, with 3 S at 2.76 and 2.79 (×2) Å and 3 Mo at 4.03 and 4.06 (×2) Å."}]}, {"charge": 0, "method": "HSE06", "net_spin_μB": 2, "structure": "One Sr lies 2.25 Å beyond the sheet's outer plane of atoms, in line with a site of Mo along the normal, with 3 S at 2.92 Å and 1 Mo at 3.77 Å.", "largest_moments_μB": ["Sr 0.55", "Mo 0.27", "Mo 0.09", "Mo 0.09", "Mo 0.09", "Mo 0.09", "Mo 0.09"], "Bader_charges_e": ["Sr +1.19"], "one_electron_levels_in_the_gap_eV": {"HSE06": ["1.84: up, filled, 50% on Mo, 27% on Sr, 23% on S", "1.98: up, filled, 54% on Mo, 26% on Sr, 20% on S"], "r²SCAN+rVV10 with spin–orbit coupling": ["1.53: filled", "1.66: empty"]}, "nearest_atoms": ["Sr 0.00 0.00 3.83", "S 0.00 1.86 1.58", "S 1.61 -0.93 1.58", "S -1.61 -0.93 1.58", "Mo 0.00 0.00 0.06"], "next_states_found": [{"higher_by_eV": {"HSE06": 0.07}, "net_spin_μB": 2, "structure": "One Sr lies 2.25 Å beyond the sheet's outer plane of atoms, in a hollow, with 3 S at 2.92 Å."}]}], "lowest_neutral_shapes_of_the_search": [{"method": "r²SCAN+rVV10, roughly, in the small cell", "above_the_lowest_eV": 0.0, "net_spin_μB": 2, "structure": "One Sr lies 2.22 Å beyond the sheet's outer plane of atoms, in line with a site of Mo along the normal, with 3 S at 2.90 (×2) and 2.92 Å and 1 Mo at 3.75 Å."}, {"method": "r²SCAN+rVV10, roughly, in the small cell", "above_the_lowest_eV": 0.05, "net_spin_μB": 2, "structure": "One Sr lies 2.19 Å beyond the sheet's outer plane of atoms, in a hollow, with 3 S at 2.87 (×2) and 2.90 Å and 3 Mo at 4.17 (×2) and 4.18 Å."}, {"method": "r²SCAN+rVV10, roughly, in the small cell", "above_the_lowest_eV": 0.21, "net_spin_μB": 0, "structure": "One Sr lies 2.00 Å beyond the sheet's outer plane of atoms, in line with a site of Mo along the normal, with 3 S at 2.72 and 2.78 (×2) Å and 1 Mo at 3.53 Å."}], "run_times": ["r²SCAN+rVV10 single point in our DFT code (48 atoms): 16 s on 4 vCPUs (AMD EPYC).", "r²SCAN+rVV10 rough relaxations of the search, up to eight in turn, in our DFT code, 18 runs (49 atoms): 90 to 2,730 s each on 4 vCPUs (AMD EPYC 9755).", "relaxations with a learned potential, and not DFT (49 atoms): 5 s on one shared H100.", "r²SCAN+rVV10 single point in our DFT code, 5 runs (108 to 109 atoms): 25 to 231 s each on 16 vCPUs (AMD EPYC, AMD EPYC 9755, Intel Xeon 6975P-C).", "r²SCAN+rVV10 relaxation in our DFT code, 13 runs (109 atoms): 55 to 692 s each on 16 vCPUs (AMD EPYC 9755, Intel Xeon 6975P-C).", "HSE06 single point in our DFT code (108 atoms): 13 s on one H200.", "HSE06 relaxation in our DFT code, 9 runs (109 atoms): 11 to 30 s each on one H100.", "HSE06 search for a lower electronic state in our DFT code, 6 runs (109 atoms): 33 to 56 s each on one H100.", "r²SCAN+rVV10 search for a lower electronic state in our DFT code, 7 runs (109 atoms): 332 to 1,008 s each on 16 vCPUs (AMD EPYC 9755, Intel Xeon 6975P-C).", "screened hybrid single point in our DFT code (108 atoms): 22 s on one H200.", "screened hybrid single point with a search for a lower electronic state in our DFT code, 3 runs (109 atoms): 30 to 101 s each on one H100.", "rev-vdW-DF2 single point in our DFT code (108 atoms): 21 s on 16 vCPUs (AMD EPYC).", "rev-vdW-DF2 relaxation with a search for a lower electronic state in our DFT code, 3 runs (109 atoms): 76 to 262 s each on 16 vCPUs (AMD EPYC 9755).", "r²SCAN+rVV10 spin–orbit single point in our DFT code (108 atoms): 10 s on one H200.", "r²SCAN+rVV10 spin–orbit single point with a search for a lower electronic state in our DFT code, 3 runs (109 atoms): 16 to 48 s each on one H100."]}